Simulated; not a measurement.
{"formula": "As2TeSe2", "space_group": "R3m", "property": "one free layer's structure and bands, and the energy to peel it off the crystal", "method": {"name": "r²SCAN+rVV10", "program": "dft", "known_error": "In our tests its exfoliation energies lay within the wide scatter of measurements for three crystals and 35% under the one measurement for a fourth, the gaps of 11 monolayers were on average a fifth narrower than tunnelling spectra give on a substrate (which itself narrows them), and the ionisation energies of three dichalcogenides were within 0.15 eV of the usual values on a substrate, so that with the narrow gaps their affinities came out 0.4 to 0.6 eV too large, while wide-gap BN's ionisation energy was 1.5 eV too small."}, "notes": ["A layer's two faces differ, and the crystal's layers all point one way, so the free layer's energy includes that of the field across it, which the crystal lacks.", "Here k is in the reciprocal vectors of the layer's cell.", "The layer is polar, so its ionisation energies and affinities are for its lower face and then its upper one, by the heights in its structure.", "The layer's values leave out spin–orbit coupling, which can narrow a gap by several tenths of an eV, and move its edges, where they have Te states.", "The shortest contact between the crystal's layers is Te–Se.", "The layer was relaxed with about 14 Å of vacuum between its images, keeping its symmetry, and wasn't tested for distortions or unstable vibrations. Its cell is converged to about 0.3% by its stress, with any steps made between relaxations in fixed cells.", "The space group and the ground state are the bulk crystal's, as are the sizes of the errors in the later notes, though their warnings about the method hold for the layer too.", "The remaining notes are on the crystal's structure and ground state.", "Without spin–orbit coupling, a narrow gap in r²SCAN+rVV10 of a compound of Sb, Te, Hg or Tl can be too wide as well as too narrow.", "With spin–orbit coupling a gap in r²SCAN+rVV10 is usually too narrow, so it needn't be nearer the real one than the gap without."], "caution": "Some of these results are doubtful; see the notes after them.", "structure": {"free_layer": {"layer_group_in_its_standard_setting": "p3m1", "cell": {"a": 3.851, "b": 3.851, "gamma": 120.0}, "columns": ["element", "x", "y", "height_Å"], "atoms": [["As", 0.3333, 0.6667, -1.845], ["As", 0.0, 0.0, 1.592], ["Te", 0.3333, 0.6667, 3.253], ["Se", 0.0, 0.0, -3.253], ["Se", 0.6667, 0.3333, -0.128]], "relaxed_in": "r²SCAN+rVV10"}, "bulk_crystal": {"cell": {"a": 3.866, "c": 28.67}, "sites": [["As", "3a", 0, 0, 0], ["As", "3a", 0, 0, 0.214], ["Te", "3a", 0, 0, 0.3909], ["Se", "3a", 0, 0, 0.6059], ["Se", "3a", 0, 0, 0.8313]], "relaxed_in": "r²SCAN+rVV10", "starting_structure": "a calculated one from the Alexandria database"}}, "values": {"exfoliation_energy_meV_per_Å2": 22.7, "exfoliation_energy_meV_per_atom": 59, "layer_band_gap_eV": 0.98, "layer_gap_is_direct": null, "layer_least_direct_gap_eV": 1.04, "layer_least_direct_gap_at": "a point 0.2 of the way from Γ to M", "layer_ionisation_energy_eV": [5.6, 4.95], "layer_electron_affinity_eV": [4.62, 3.97], "layer_step_in_vacuum_level_eV": 0.65, "layer_magnetic_order": "none", "layer_thickness_between_outermost_nuclei_Å": 6.51, "layer_strain_when_freed_percent": -0.4, "layer_spacing_in_the_crystal_Å": 9.56, "shortest_contact_between_layers_Å": 3.79}, "ground_state": {"method": "r²SCAN+rVV10", "program": "dft", "energy_above_hull_meV_per_atom": 21, "magnetic_order": "none"}, "notes_on_the_results": {"notes": ["The layer's gap comes out indirect, with its valence top at a point near k = (0.18, 0.06) and its conduction bottom at a point 0.2 of the way from Γ to M, but by under 0.1 eV, too little for the method to settle.", "The layer's gap in HSE06 isn't given, since that is set up only for a layer with a gap of its own whose two faces' vacuum levels differ by under 0.5 eV.", "In the DFT code's r²SCAN+rVV10, with no dipole correction, the layer's gap is 0.85 eV with spin–orbit coupling and 0.98 eV without. Without the dipole correction, the field of the layer's images can move both these results, so neither can be set against the 0.98 eV that it has with that correction.", "The gap with spin–orbit coupling isn't given as a value, since its run lacks a dipole correction."]}, "run_times": {"this_property": ["r²SCAN+rVV10 single point, 8 runs (5 atoms): from 5 s (25 k-points, cell with vacuum) to 18 s (256 k-points) on 4 vCPUs (AMD EPYC), summing to 83 s.", "r²SCAN+rVV10 relaxation in a fixed cell, 3 runs (5 atoms, 64 k-points, cell with vacuum, 5 steps): 9 to 13 s each on 4 vCPUs (AMD EPYC), summing to 33 s.", "r²SCAN+rVV10 single point with band energies, 6 runs (5 atoms, 36 k-points, cell with vacuum): from 11 s (bands at 36 k-points) to 20 s (bands at 73 k-points) on 4 vCPUs (AMD EPYC), summing to 87 s.", "r²SCAN+rVV10+SOC single point with band energies (5 atoms, 25 k-points, bands at 13 k-points, cell with vacuum): 17 s on 4 vCPUs (AMD EPYC).", "r²SCAN+rVV10+SOC single point with band energies (5 atoms, 25 k-points, with a search for the band edges over many further k-points, cell with vacuum): 8 s on 16 vCPUs (AMD EPYC).", "Together these used 17 vCPU-minutes."]}}